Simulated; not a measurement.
{"formula": "Sr2CoMoO6", "space_group": "C2/m", "property": "quasiparticle band gap", "method": {"name": "G₀W₀ from r²SCAN, without phonons or spin–orbit coupling, but for the values that name the coupling", "program": "VASP 6.6.1", "known_error": "In our tests on 16 magnetic insulators of 3d metals, G₀W₀ from r²SCAN missed the measured gap, mostly an optical one, by 0.35 eV on average and by 1.1 at worst, and was usually too narrow."}, "notes": ["The d orbitals of Co are filled as in the ground state, but neither r²SCAN nor G₀W₀ has a U.", "Whether the gap is direct is judged in the zone of the magnetic cell, which is twice as large as the crystal's primitive cell and folds its bands.", "VASP gives the quasiparticle levels, in the ground state's magnetic order, and our own scripts extrapolate them in k-points and basis and interpolate them between k-points.", "The remaining notes are on the crystal's structure and ground state.", "r²SCAN+U can choose the wrong magnetic order, or give one to a crystal that really has none.", "With a U, an order of the d orbitals can distort a crystal far more than it really does."], "caution": "Some of these results are doubtful; see the notes after them.", "values": {"band_gap_eV": 1.24, "gap_type": "indirect", "least_direct_gap_eV": 1.44, "numerical_error_eV": 0.18, "band_gap_with_spin_orbit_eV": 1.23, "band_gap_in_r²SCAN_eV": 0.71, "quasiparticle_weight_at_valence_top": 0.6, "quasiparticle_weight_at_conduction_bottom": 0.67}, "structure": {"cell": {"a": 9.689, "b": 5.58, "c": 5.632, "beta": 125.52}, "sites": [["Sr", "4i", 0.2512, 0, 0.7553], ["Co", "2a", 0, 0, 0], ["Mo", "2d", 0, 0.5, 0.5], ["O", "4i", 0.2602, 0, 0.3149], ["O", "8j", 0.0289, 0.2593, 0.7677]], "relaxed_in": "r²SCAN+U (U = 2.3 eV on Co and 2.7 eV on Mo)", "starting_structure": "a calculated one from the Materials Project"}, "ground_state": {"method": "r²SCAN+U", "program": "our DFT code", "energy_above_hull_meV_per_atom": 0, "band_gap_eV": 1.85, "magnetic_order": "antiferromagnetic"}, "notes_on_the_results": {"notes": ["By their charge within the atoms' spheres, the states at the top are 75% Co d and 16% O p, and those at the bottom 38% Co d and 32% Mo d. In these runs r²SCAN's own gap is 0.71 eV. The electrons' permittivity ε∞, in the RPA on r²SCAN's orbitals, is 6.1 on the finest mesh. The quasiparticles' weights Z are 0.60 at the top and 0.67 at the bottom.", "Convergence: meshes of 3, 8 and 15 k-points, with the screening and the empty bands cut off at 100 eV, put the two edge states 1.45 eV apart. Extrapolating the mesh changes that by +0.02 eV, and extrapolating the basis by −0.23 eV. These steps are numerical, and only their sum is G₀W₀'s gap. The basis's effect was found on a coarse mesh, in the chemical cell with parallel spins, with cutoffs of up to 400 eV, and carried to these states by a fit on their orbitals. The gap's numerical error is about ±0.18 eV, mostly from the basis.", "With spin–orbit coupling and the spins along c, the gap is 1.23 eV. The shifts are those of like states in self-consistent r²SCAN+U, at the edges' k-points and others near them in energy. That run has a U of 4 eV, starts from the collinear filling of the d orbitals, and tries no other.", "With a weight Z as low as 0.60 the one-step correction is unreliable, which the numerical error doesn't cover.", "The remaining notes are on the crystal's structure and ground state.", "The crystal's relaxation began in space group Fm-3m with 10 atoms in the primitive cell, and didn't keep that symmetry."]}, "run_times": {"this_property": ["Our DFT code, r²SCAN+U single point with band energies (20 atoms, 192 k-points, bands at 5 k-points, spin-polarised): 18 s on 16 vCPUs (AMD EPYC)."]}}